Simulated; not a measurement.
{"formula": "Cs3TeF8", "space_group": "I-42m", "property": "a calculation that gave no result", "of": {"calculation": "magnetocrystalline anisotropy", "settings": {"functional": "r2SCAN", "self-consistent": false}}, "method": {"name": "magnetocrystalline anisotropy, for the crystal as relaxed in r²SCAN", "program": "dft"}, "notes": ["The remaining notes are on the crystal's structure and ground state.", "r²SCAN can choose the wrong magnetic order, or give one to a crystal that really has none."], "caution": "The crystal's structure or ground state is in some doubt; see the notes after the results.", "structure": {"cell": {"a": 7.211, "c": 9.209}, "sites": [["Cs", "2a", 0, 0, 0], ["Cs", "4d", 0, 0.5, 0.25], ["Te", "2b", 0, 0, 0.5], ["F", "8i", 0.1202, 0.1202, 0.3147], ["F", "8i", 0.1945, 0.1945, 0.5645]], "relaxed_in": "r²SCAN", "starting_structure": "a calculated one from the Alexandria database"}, "ground_state": {"method": "r²SCAN", "program": "dft", "energy_above_hull_meV_per_atom": 39, "magnetic_order": "antiferromagnetic"}, "notes_on_the_results": {"notes": ["The anisotropy is not settled, since the spins' response to spin–orbit coupling could not be solved in second variation. Self-consistent runs, which don't need that response, weren't made.", "The remaining notes are on the crystal's structure and ground state.", "Another structure of this formula, one built by analogy with a form of Cs₃BiF₈, in space group P6_3mc, lies 37 meV per atom below the crystal.", "Where a spin is spread over several atoms, as here, the gap in r²SCAN was typically about half of HSE06's in our tests.", "By the formula's charges, its Te has a partly filled s shell, so in the real crystal those ions may split into two valences, and have no moments. In our tests the lowest forms of BaBiO₃, SrBiO₃ and BiO₂ had two Bi sites and no moments."]}, "run_times": {"this_calculation": ["r²SCAN single point with force-theorem magnetic anisotropy, stopped by an error (24 atoms, 32 k-points, spin-polarised): 2.3 min on 16 vCPUs (Intel Xeon).", "r²SCAN single point (24 atoms, 32 k-points, spin-polarised): 33 s on 4 vCPUs (Intel Xeon).", "pymatgen, Ewald sums of magnetic dipoles: 1 s on 4 vCPUs (AMD EPYC).", "Together these used 39 vCPU-minutes."]}}